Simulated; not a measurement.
{"formula": "FeCO3", "space_group": "R-3c", "property": "relaxed structure and ground state", "method": {"name": "r²SCAN+rVV10", "program": "dft", "in_general": "The crystal is relaxed with density functional theory in a plane-wave PAW code, using r²SCAN+rVV10, with spin. That is r²SCAN, a meta-GGA functional, with the nonlocal rVV10 term for dispersion forces. DFT starts from a learned potential's guess (PET-MAD or PET-OMat) where that lies near the starting structure, and from the starting structure too where the guess goes far. A few collinear magnetic orders are tried wherever a moment survives, and the relaxation keeps the starting symmetry unless such an order lowers it. All this is at 0 K, for perfectly ordered crystals, without zero-point energy, spin–orbit coupling or a Hubbard U."}, "caution": "Some of these results are doubtful; see the notes after them.", "values": {"volume_Å3_per_atom": 9.53, "density_g_per_cm3": 4.04, "formation_energy_eV_per_atom": -1.477, "cohesive_energy_eV_per_atom": 5.71, "band_gap_eV": 0.99, "least_direct_gap_eV": 1.02, "magnetic_order": "antiferromagnetic", "net_spin_moment_μB_per_formula_unit": 0.0, "largest_atomic_spin_moment_μB": 3.42}, "structure": {"cell": {"a": 4.669, "c": 15.136}, "sites": [["Fe", "6b", 0, 0, 0], ["C", "6a", 0, 0, 0.25], ["O", "18e", 0.2755, 0, 0.25]], "relaxed_in": "r²SCAN+rVV10", "starting_structure": "a measured one from the Crystallography Open Database", "before_relaxation": {"space_group": "R-3c", "cell": {"a": 4.687, "c": 15.383}, "sites": [["Fe", "6b", 0, 0, 0], ["C", "6a", 0, 0, 0.25], ["O", "18e", 0.2743, 0, 0.25]]}}, "measured": ["Measured at an unlisted temperature: a = 4.687 Å and c = 15.383 Å (Elliot, Acta Crystallographica B, 2010; COD 2104746). The relaxed volume is 2.4% smaller. In the measured cell, the relaxed fractional coordinates put every atom within 0.01 Å of its measured place."], "notes_on_the_results": {"notes": ["Relaxed FeCO₃: space group R-3c, 10 atoms in the primitive cell, 9.53 Å³ per atom, 4.04 g/cm³", "Neighbours: Fe has 6 O at 2.12 Å [FeO₆ octahedron]. C has 3 O at 1.29 Å. O has 1 C at 1.29 Å and 2 Fe at 2.12 Å. The shortest Fe–Fe distance is 3.69 Å.", "Formation energy: −1.477 eV per atom, from ferromagnetic bcc Fe (space group Im-3m), graphite (space group P6_3/mmc) and O₂ molecules.", "Cohesive energy: 5.71 eV per atom, from free atoms. The elements' own are Fe 4.92, C 7.71, O 2.85. The calculated values leave out spin–orbit coupling, which lowers the cohesive energy of this crystal by 0.01 eV per atom, to 5.70. That estimate has only the changes in the elements' own cohesive energies.", "Magnetism: antiferromagnetic, with no net moment. Spins are opposed in all of the Fe–Fe pairs at 3.69 Å and in none at 4.67 Å. The spins form alternating (001) layers, 2.5 Å apart. The moments within atomic spheres, whose radii are about 0.4 of each atom's shortest bond and so grow with it, are Fe ±3.42 μB.", "No state is clearly lower than this one, of those found from 12 collinear starts. On the structure to which parallel spins first relaxed, rougher runs with fewer k-points give the states these energies in meV per Fe, by the share of Fe–Fe pairs that are opposed: 1/3 at 3.67 Å and 2/3 at 5.65 Å, −219; 2/3 at 3.67 Å and 2/3 at 5.65 Å, −215; 1/3 at 3.67 Å and 1/3 at 5.65 Å, −212; half at 3.67 Å and 1/3 at 5.65 Å, −211; parallel, 0; this order (all at 3.67 Å and none at 5.65 Å), +48. With each relaxed and with the full k-points, this state lies 10.5 meV per Fe below parallel spins. The list leaves out further states, from +25 up. In the list, the states at 0 and +48 are metals.", "The starting symmetry leaves electrons in a partly filled degenerate level, which this order's lower symmetry splits. Parallel spins weren't found with the same distortion, so the small difference between the two may hold more than a coupling of the spins, and isn't counted as one.", "That distortion strains the crystal by up to 1.5% and shifts atoms by up to 0.04 Å, which is averaged out in the structure above. Before that averaging, Fe has 6 O (2 at 2.08, 2 at 2.14 and 2 at 2.15 Å).", "The list is from before parallel spins gained 221 meV per Fe, so its differences hold much of that gain, and aren't couplings of the spins.", "Band gap (r²SCAN+rVV10): 0.99 eV, indirect, from Γ to the zone-boundary point k = (0, 0, 1.5). The least direct gap is 1.02 eV, at the zone-boundary point k = (0, 0, 1.5). Here k is in the reciprocal axes of the conventional cell."]}, "run_times": {"this_calculation": ["r²SCAN+rVV10 single point, 9 runs: from 3 s (10 atoms, 200 k-points, light settings) to 20 s (10 atoms, 162 k-points, spin-polarised, light settings) on 4 vCPUs (AMD EPYC), summing to 1.9 min.", "r²SCAN+rVV10 single point, 16 runs (spin-polarised): from 6 s (10 atoms, 162 k-points, light settings) to 2.3 min (10 atoms, 432 k-points) on 16 vCPUs, summing to 9.9 min.", "r²SCAN+rVV10 relaxation, 6 runs (spin-polarised): from 22 s (10 atoms, 432 k-points, 5 steps) to 3.1 min (20 atoms, 210 k-points, 7 steps) on 16 vCPUs, summing to 11 min.", "r²SCAN+rVV10 single point with band energies, 3 runs (10 atoms, 400 k-points, spin-polarised): from 27 s (bands at 38 k-points) to 33 s (bands at 341 k-points) on 16 vCPUs (AMD EPYC), summing to 87 s.", "Together these used 6.2 vCPU-hours."]}}